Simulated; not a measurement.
{"step": "CH* + O* → OH* + C*", "face": "Co(0001)", "about": "Part of a network of reactions for the thermal atomic layer deposition of Co on itself. The slab was cut from the crystal at rev-vdW-DF2's lattice (a = 2.478, c = 4.003 Å), and is 6.0 Å thick, with its lowest 50% of atoms held. It's a magnet in rev-vdW-DF2, with up to 1.7 μB on an atom, and the learned potentials that proposed its structures take no spin. In rev-vdW-DF2's tests of this slab with Cl, CO and an adatom, a finer k-mesh than the energies' moved an energy of adsorption by up to 0.02 eV (1.2%), a wider cell (where the site was the same) by 0.01 eV (0.7%), and more held layers by 0.02 eV (0.9%), where the percentages are of those energies' mean size. r²SCAN+rVV10 makes the clean slab a stronger magnet than rev-vdW-DF2 does (1.80 μB an atom against 1.67), and can stand apart on it: counted from CH₄ and H₂, it puts a C atom 0.67 eV higher, against at most 0.13 on the pure metals without spin.", "method": "Plane-wave PAW DFT in our DFT code. rev-vdW-DF2 made the structures and vibrations, from starts that learned potentials proposed, and r²SCAN+rVV10, optB88-vdW and RPBE are single points on those structures. optB88-vdW is close kin to rev-vdW-DF2, so their agreement shows little, and RPBE has no dispersion, so it binds large fragments too weakly. A star marks what is adsorbed. Each fragment is alone in its cell on a clean face, where a film that grows is crowded and rough. Energies are electronic, with no zero-point energy unless they say so. The slab is Co64, with its lowest 32 atoms held, in a cell of 0.85 nm² by 22.5 Å, with a dipole correction. Its k-mesh is 2×2 shifted for structures and 3×3 shifted for energies, which are extrapolated from a Gaussian smearing of 0.2 eV. Each energy had a search for lower electronic states. rev-vdW-DF2's also tested for a magnet, and the other methods have spin only where it found one. Wavenumbers are with the slab held still, so by the reduced mass the stretch of a bond to one of its atoms is too low, by up to about half where that atom is much the lighter. Reactants and products are each at their lowest found, and apart, from runs that aren't among those timed here. Atoms count as bonded within 1.22 times the sum of their covalent radii plus 0.1 Å, and hollows of different stacking aren't told apart.", "search": "The learned potential PET-MAD began 18 scans and 40 guesses with the bonds half made, and refined the lowest, which it also tried at 24 other places. Another learned potential climbed from 32 copies of the lowest tops. DFT tried 2 of the lowest paths, and a lower one may exist. Moves between sites and conformers are taken to be faster than the step. One calculator jumped between all these structures, which is the likely cause of any warning on its trajectory's energy.", "known_errors": ["Against 15 barriers of small molecules on Ru, Rh, Ir and NiAl, derived from measurements (three are those of functionals that match molecular beams, one of them RPBE), the mean absolute error was 0.41 eV (46% of the mean size) in rev-vdW-DF2, 0.50 (55%) in r²SCAN+rVV10, 0.35 (39%) in optB88-vdW and 0.16 (18%) in RPBE. On average rev-vdW-DF2 put the 7 from the gas 0.56 eV (77%) too low, the 5 splittings on the surface 0.29 eV (31%) too low and the 3 recombinations 0.28 eV (22%) too high. In rev-vdW-DF2, 29 differences between them of over 0.2 eV (0.87 on average) were 58% off, and 86% had the right sign. So rev-vdW-DF2 missed our pass mark (0.2 eV and 25%, with differences under 50% off and 85% right in sign). RPBE met it. Trends between faces are barely tested. No measured case had a halogen, a precursor or a large ligand, or was on Mo or a silicide.", "A random 162 steps were searched again on PET-MAD alone, about three times as hard and from another seed. In rev-vdW-DF2 its top was over 0.1 eV lower (about 14% of a typical barrier) in 24, and that much higher in 11. Only 10 of the lower ones were converged saddles that lead to the products, and those were at most 0.5 eV lower.", "As a test of the program alone, VASP made r²SCAN+rVV10 single points on the same structures for 1099 steps of smaller fragments without spin. Its barriers differed from our DFT code's by a mean 0.004 eV (0.6% of their mean size), and by at most 0.03."], "outcome": "The top is a saddle that was converged on DFT's forces, with a negative curvature along its mode. DFT relaxations from its two sides gave the structures before and after it. Those could stop at 0.05 eV/Å, so either may be a shelf and no true minimum.", "top_above_the_reactants_eV": {"rev-vdW-DF2": 1.62, "r²SCAN+rVV10": 1.61, "optB88-vdW": 1.7, "RPBE": 1.72, "range": "0.11 eV, 7% of their mean size (0.09 eV without RPBE)"}, "reaction_energy_eV": {"rev-vdW-DF2": 0.59, "r²SCAN+rVV10": 0.52, "optB88-vdW": 0.62, "RPBE": 0.68, "range": "0.16 eV, 27% of their mean size (0.10 eV without RPBE)", "signs": "agree"}, "rates": {"about": "By transition-state theory, at kT/h over the highest in free energy of the top and the two sides, with no tunnelling, diffusion or count of equivalent paths. Where two fragments meet, a constant is per site, and is to be multiplied by both coverages. The adsorbate's atoms vibrate harmonically on a rigid slab, with imaginary modes and those under 50 cm⁻¹ raised to that, which understates the entropy of what is loosely bound.", "°C": [200, 300, 400], "forward": {"rev-vdW-DF2_zero_point_change_to_the_top_eV": -0.13, "rev-vdW-DF2_prefactor_over_the_top_at_300_°C_per_s": "1.0e+13", "log10_rate_constant_per_s": {"rev-vdW-DF2": [-2.9, -0.1, 1.9], "r²SCAN+rVV10": [-2.8, 0.0, 2.0], "optB88-vdW": [-3.8, -0.8, 1.3], "RPBE": [-4.0, -1.0, 1.2], "range": [1.2, 1.0, 0.8], "range_without_RPBE": [1.0, 0.8, 0.7]}}, "backward": {"rev-vdW-DF2_zero_point_change_to_the_top_eV": -0.15, "rev-vdW-DF2_prefactor_over_the_top_at_300_°C_per_s": "6.0e+12", "log10_rate_constant_per_s": {"rev-vdW-DF2": [3.3, 5.0, 6.2], "r²SCAN+rVV10": [2.8, 4.5, 5.8], "optB88-vdW": [2.8, 4.6, 5.8], "RPBE": [3.3, 5.0, 6.2], "range": [0.5, 0.5, 0.4], "range_without_RPBE": [0.5, 0.5, 0.4]}}}, "in_rev-vdW-DF2": {"apart": {"CH*": "C to 3 Co", "O*": "O to 3 Co", "C*": "C to 3 Co", "OH*": "O to 3 Co"}, "along_the_path": {"before": {"eV_against_the_top_on_the_structures_mesh": -1.48, "parting_C1–H2_Å": 1.1, "forming_H2–O3_Å": 2.9, "bonded": "C to 3 Co; O to 3 Co"}, "top": {"eV_against_the_top_on_the_structures_mesh": 0.0, "parting_C1–H2_Å": 1.41, "forming_H2–O3_Å": 1.3, "bonded": "C to 3 Co; O to 3 Co"}, "after": {"eV_against_the_top_on_the_structures_mesh": -0.72, "parting_C1–H2_Å": 2.63, "forming_H2–O3_Å": 0.98, "bonded": "C to 3 Co; O to 2 Co"}}, "at_the_top": {"bonds_to_the_slab_Å": {"C1–Co(s)": [1.79, 1.8, 1.87], "O3–Co(s)": [1.89, 1.94, 2.05]}, "bader_charge_e": -1.29, "bader_charges_e": {"C1": -0.72, "H2": 0.41, "O3": -0.98}, "work_function_eV": {"clean": 5.21, "with_it": 5.35}, "d_band_centre_of_the_bonded_atoms_when_clean_eV": -1.39, "moment_of_the_cell_μB": {"clean": 106.89, "with_it": 104.79}, "largest_move_of_a_slab_atom_Å": 0.1, "wavenumbers_cm-1": "1646i 274 313 447 450 519 569 827 1334", "structure_Å": "C1 0.00 0.00 1.09; H2 -0.65 1.11 1.67; O3 -1.34 2.16 1.34; Co(s) -1.27 -0.74 0.04; Co(s) 1.30 -0.70 0.06; Co(s) 0.09 1.52 0.01; Co(s) -2.53 1.45 0.06; Co(s) -1.22 3.64 0.10"}}, "run_times": ["a search for a fragment's poses with the learned potential PET-MAD (66 atoms): 79 s on 16 vCPUs (AMD EPYC).", "a search for a step's saddles with the learned potential PET-MAD (67 atoms): 1,310 s on 16 vCPUs (AMD EPYC).", "rev-vdW-DF2 search for a saddle and its ends in our DFT code, with the learned potential PET-MAD choosing the steps (67 atoms): 756 s on 16 vCPUs (AMD EPYC).", "rev-vdW-DF2 relaxation of a slab in our DFT code (64 atoms): 82 s on 16 vCPUs (Intel Xeon).", "rev-vdW-DF2 single point on a slab in our DFT code, with a search for lower electronic states, 3 runs (64 to 67 atoms): 138 to 294 s each on 16 vCPUs (AMD EPYC, Intel Xeon).", "r²SCAN+rVV10 single point on a slab in our DFT code, with a search for lower electronic states, 2 runs (64 to 67 atoms): 241 to 577 s each on 16 vCPUs (AMD EPYC, Intel Xeon).", "optB88-vdW single point on a slab in our DFT code, with a search for lower electronic states, 2 runs (64 to 67 atoms): 227 to 277 s each on 16 vCPUs (Intel Xeon).", "RPBE single point on a slab in our DFT code, with a search for lower electronic states, 2 runs (64 to 67 atoms): 124 to 262 s each on 16 vCPUs (AMD EPYC).", "searches for saddles and their ends with a learned potential, and not DFT (67 atoms): 5 s on one shared H100.", "rev-vdW-DF2 force constants of an adsorbate by finite differences in our DFT code (67 atoms): 295 s on 16 vCPUs (AMD EPYC)."]}